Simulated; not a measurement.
{"material": "amorphous Zr₀.₉Si₀.₁O₁.₇₁N₀.₁₉ on monolayer WS₂", "family": "amorphous insulators on monolayer channels", "design": {"channel": "WS2", "host": "Zr", "guest": "Si", "share": 0.1, "nitrogen": 0.1}, "what": "one periodic stack of amorphous Zr₀.₉Si₀.₁O₁.₇₁N₀.₁₉ and monolayer WS₂, with two interfaces", "formula": "W12Zr35H8N8O70S24Si4", "method": "A stack is periodic, with one perfect trigonal prismatic sheet of 12 formula units between the two faces of a film of the insulator. The film was melted and quenched alone by the learned potential PET-MAD, with every mass set to 25 u, and four hydrogens on each face, which extra anions balance (two H₂O in an oxide). Restraints kept it within 21 Å, the anions apart, and each hydrogen on an anion near its face. That potential, with D3's dispersion, laid the sheet on the film and set the stack's height. Then r²SCAN+rVV10 relaxed its atoms for up to about eight steps at Γ, and r²SCAN at one other k-point lined up the sheet and the film's middle by the potentials at their atoms. The insulator's edges are medians over 6 cells of the glass alone, which PET-MAD quenched and r²SCAN relaxed. They are from PBE0 with 1/ε∞ of exact exchange, in one snapshot of PET-MAD's zero-point and 300 K vibrations. The sheet is cut from the 2H crystal, as r²SCAN+rVV10 relaxes that. Its edges are the free sheet's in HSE06, each moved as spin–orbit coupling moves r²SCAN's. The code is our DFT code, but for the crystal, the spin–orbit shifts and the glass's ε∞, which are VASP's.", "check_against_measurements": {"summary": "This method failed its check, against 20 barriers for holes by photoemission on MoS₂ and WS₂ of one or more layers. A change of insulator was 1.31 eV off (root mean square), where 0.5 was allowed and predicting no change gives 1.28. The values were 1.0 eV off, and the worst, one each of TiO₂ and ZnO, 2.5 eV. Three changes of channel on silica were 0.95 eV off, against 0.57. Six conduction edges by internal photoemission were from 0.4 eV too low to 1.4 eV too high. These figures are from before hydrogen was tethered to the anions in the melt. The channel's gap, which the barrier for electrons subtracts, is unchecked, as are the density, the permittivity and the bonds.", "properties": {}}, "caveats": ["The barriers rest on the dipoles of the film's faces, which the potential and the assumed amount of hydrogen set, and the standard errors leave that out. The potential feels no long-range field, and nothing keeps a film unpolarised. So a stack's barriers are for the film's middle, between faces whose own can differ by 2 eV. An insulator that is grown on a sheet may meet it quite differently, and its screening of the sheet's gap isn't included.", "A stack has a gap if r²SCAN gives it over 0.3 eV at its one k-point. The others are averaged in, and the mean is unsound if they are the majority.", "By our own rule, a cell is partly crystallised if its cations' strongest Bragg peak is over half a perfect crystal's. Glassy ones have 0.15 to 0.4 of it, and some lie between.", "The hybrid's gaps of these glasses can miss those of real films by about 2 eV either way. Silica's is 9.9 eV against a measured 8.9 (Afanas'ev and Stesmans, 2000).", "The quick quench leaves defects in some films, such as molecules of water, or silicon with under four anions."], "against_photoemission": "This very pair wasn't compared. In the check's ZrO₂ on monolayer WS₂, the barrier for holes is 0.57 eV below one group's measured value. Nitrogen moves the valence edge, and this design may miss by another amount.", "this_stack": {"electron_barrier_ev": 1.233, "hole_barrier_ev": 1.82, "r2scan_gap_at_one_k_point_ev": 2.427}, "mean_of_all_stacks": {"electron_barrier_ev": 1.427, "hole_barrier_ev": 1.63, "percent_with_a_gap": 100.0}, "partly_crystallised": false, "strongest_bragg_peak_of_the_cations": 0.294, "closest_pair_across_without_hydrogen": {"atoms": "S–O", "angstrom": 2.87}, "hydrogens_on_no_anion": 0, "oxygens_with_two_or_more_hydrogens": 0, "silicons_with_under_four_anions": 0, "quench_ps": 14.1, "structure_from_learned_potential": {"lattice_angstrom": [[10.97, 0.0, 0.0], [-5.485, 9.5, 0.0], [0.0, 0.0, 24.977]], "sites_fractional": [["W", 0.1817, 0.687, 0.0588], ["S", 0.8484, 0.3523, 0.9966], ["S", 0.8468, 0.3552, 0.122], ["W", 0.3483, 0.0203, 0.0587], ["S", 0.0157, 0.6875, 0.9955], ["S", 0.0151, 0.6882, 0.12], ["W", 0.181, 0.1878, 0.0599], ["S", 0.8481, 0.8553, 0.9965], ["S", 0.8489, 0.8526, 0.1214], ["W", 0.348, 0.5208, 0.0602], ["S", 0.013, 0.1872, 0.9986], ["S", 0.0142, 0.1871, 0.1229], ["W", 0.5141, 0.8534, 0.0596], ["S", 0.1813, 0.5186, 0.9973], ["S", 0.1814, 0.5218, 0.1224], ["W", 0.5151, 0.3529, 0.0589], ["S", 0.1825, 0.0226, 0.9964], ["S", 0.1812, 0.0209, 0.1204], ["W", 0.6816, 0.6872, 0.0588], ["S", 0.3473, 0.3541, 0.9977], ["S", 0.3502, 0.3544, 0.1226], ["W", 0.8471, 0.0202, 0.0602], ["S", 0.5136, 0.6861, 0.9971], ["S", 0.5162, 0.6875, 0.1221], ["W", 0.6812, 0.1864, 0.0594], ["S", 0.3486, 0.8537, 0.9964], ["S", 0.3468, 0.854, 0.1217], ["W", 0.8491, 0.5204, 0.0581], ["S", 0.5152, 0.1866, 0.9966], ["S", 0.5143, 0.1865, 0.1212], ["W", 0.0153, 0.8543, 0.0581], ["S", 0.681, 0.52, 0.9959], ["S", 0.6834, 0.5207, 0.1203], ["W", 0.0141, 0.354, 0.0604], ["S", 0.6814, 0.0197, 0.9972], ["S", 0.6803, 0.0199, 0.1224], ["Zr", 0.8735, 0.8847, 0.6788], ["O", 0.1281, 0.6236, 0.6946], ["O", 0.1788, 0.4908, 0.4207], ["Zr", 0.1526, 0.9495, 0.4797], ["Zr", 0.2649, 0.0567, 0.6238], ["N", 0.9731, 0.3879, 0.2637], ["O", 0.0328, 0.5613, 0.3505], ["O", 0.5857, 0.9608, 0.3748], ["O", 0.2464, 0.2894, 0.5901], ["O", 0.6886, 0.5077, 0.8548], ["O", 0.3515, 0.8902, 0.3166], ["Zr", 0.3077, 0.7964, 0.6856], ["O", 0.2488, 0.8684, 0.6104], ["O", 0.0624, 0.0173, 0.6265], ["N", 0.762, 0.785, 0.7479], ["Zr", 0.3465, 0.4666, 0.3971], ["O", 0.2842, 0.2661, 0.808], ["O", 0.8728, 0.5346, 0.7513], ["O", 0.0941, 0.3784, 0.6514], ["O", 0.4306, 0.6773, 0.376], ["Zr", 0.6198, 0.4249, 0.3689], ["Zr", 0.4754, 0.3599, 0.6942], ["O", 0.7339, 0.6429, 0.3488], ["O", 0.2859, 0.3656, 0.4718], ["Zr", 0.0934, 0.6378, 0.4245], ["Zr", 0.6718, 0.1715, 0.3998], ["O", 0.6858, 0.3503, 0.4324], ["O", 0.8619, 0.741, 0.6288], ["O", 0.9747, 0.6508, 0.2378], ["O", 0.7024, 0.0891, 0.7674], ["O", 0.963, 0.1952, 0.5466], ["Zr", 0.7963, 0.4896, 0.4969], ["O", 0.7358, 0.8972, 0.5634], ["Zr", 0.255, 0.7349, 0.5488], ["O", 0.0228, 0.0204, 0.7405], ["Si", 0.8322, 0.9348, 0.3079], ["O", 0.6363, 0.126, 0.583], ["Zr", 0.689, 0.6638, 0.5875], ["Zr", 0.3196, 0.0214, 0.3653], ["O", 0.4692, 0.5288, 0.5676], ["Si", 0.2451, 0.1653, 0.8643], ["Zr", 0.5175, 0.1163, 0.5168], ["Zr", 0.8046, 0.6463, 0.7886], ["O", 0.8898, 0.6348, 0.4325], ["Zr", 0.098, 0.294, 0.2779], ["N", 0.9156, 0.8723, 0.2686], ["O", 0.2255, 0.1095, 0.4206], ["O", 0.1783, 0.935, 0.2298], ["O", 0.404, 0.2387, 0.8882], ["O", 0.9598, 0.9345, 0.4668], ["Zr", 0.0884, 0.3731, 0.4863], ["O", 0.1945, 0.015, 0.8356], ["O", 0.6632, 0.8247, 0.46], ["Zr", 0.3921, 0.3327, 0.5312], ["N", 0.3087, 0.0934, 0.537], ["N", 0.6827, 0.0824, 0.4724], ["O", 0.7699, 0.3019, 0.6801], ["Zr", 0.5787, 0.9108, 0.605], ["O", 0.1739, 0.3021, 0.3537], ["O", 0.9795, 0.1829, 0.4432], ["O", 0.1894, 0.5198, 0.5478], ["O", 0.6727, 0.8774, 0.2873], ["O", 0.934, 0.1055, 0.314], ["O", 0.1589, 0.0336, 0.3243], ["N", 0.4931, 0.2272, 0.7593], ["Zr", 0.8252, 0.0224, 0.4964], ["O", 0.429, 0.2207, 0.2358], ["Zr", 0.6882, 0.335, 0.6077], ["O", 0.995, 0.3152, 0.7621], ["O", 0.1259, 0.1478, 0.2382], ["O", 0.7759, 0.4516, 0.3099], ["O", 0.5609, 0.5097, 0.7639], ["O", 0.8687, 0.0735, 0.6735], ["O", 0.5228, 0.9709, 0.6737], ["Zr", 0.222, 0.0786, 0.7553], ["O", 0.9688, 0.4639, 0.4744], ["Zr", 0.811, 0.6497, 0.2729], ["O", 0.6254, 0.5577, 0.2374], ["O", 0.8521, 0.9066, 0.3727], ["N", 0.3773, 0.7219, 0.6187], ["Zr", 0.7689, 0.7285, 0.4271], ["O", 0.1041, 0.762, 0.5114], ["Zr", 0.435, 0.3975, 0.2504], ["O", 0.8576, 0.4752, 0.571], ["Zr", 0.8934, 0.1097, 0.7652], ["O", 0.4323, 0.026, 0.4407], ["O", 0.1327, 0.1782, 0.9009], ["O", 0.5199, 0.1985, 0.3559], ["Si", 0.0913, 0.9953, 0.2627], ["O", 0.6458, 0.782, 0.6524], ["O", 0.2719, 0.2097, 0.6898], ["Zr", 0.297, 0.5061, 0.6162], ["O", 0.4181, 0.7489, 0.7415], ["O", 0.5581, 0.5222, 0.4259], ["Zr", 0.0327, 0.1886, 0.62], ["O", 0.4823, 0.2023, 0.6472], ["Zr", 0.5024, 0.8637, 0.4494], ["O", 0.9075, 0.0524, 0.8402], ["O", 0.2852, 0.4466, 0.2512], ["O", 0.4435, 0.4059, 0.3328], ["O", 0.8467, 0.286, 0.3599], ["O", 0.751, 0.6492, 0.513], ["O", 0.2626, 0.9568, 0.7073], ["Zr", 0.6004, 0.1423, 0.7185], ["O", 0.1679, 0.8503, 0.4094], ["Zr", 0.5004, 0.348, 0.8206], ["N", 0.5863, 0.33, 0.5324], ["Zr", 0.9688, 0.4414, 0.7132], ["O", 0.4639, 0.8934, 0.5338], ["Si", 0.9088, 0.423, 0.321], ["O", 0.9489, 0.7746, 0.8367], ["Zr", 0.549, 0.6851, 0.7241], ["Zr", 0.4841, 0.8207, 0.3198], ["O", 0.4107, 0.5058, 0.6819], ["O", 0.2973, 0.727, 0.4658], ["Zr", 0.0502, 0.0995, 0.388], ["O", 0.6328, 0.4792, 0.639], ["H", 0.0043, 0.5807, 0.2391], ["H", 0.1302, 0.8323, 0.2282], ["H", 0.9066, 0.3538, 0.2317], ["H", 0.3691, 0.1223, 0.2273], ["H", 0.7225, 0.5238, 0.8913], ["H", 0.0417, 0.8565, 0.8437], ["H", 0.0394, 0.1375, 0.8834], ["H", 0.8938, 0.9589, 0.8451]]}, "structure_after_r2scan": {"lattice_angstrom": [[10.97, 0.0, 0.0], [-5.485, 9.5, 0.0], [0.0, 0.0, 24.977]], "sites_fractional": [["W", 0.2393, 0.7517, 0.0618], ["S", 0.906, 0.417, 0.999], ["S", 0.9045, 0.4188, 0.1248], ["W", 0.406, 0.0851, 0.0623], ["S", 0.0731, 0.7519, 0.9984], ["S", 0.0718, 0.7507, 0.1234], ["W", 0.2379, 0.2509, 0.0628], ["S", 0.905, 0.9187, 0.9991], ["S", 0.9061, 0.9177, 0.125], ["W", 0.4055, 0.5847, 0.0634], ["S", 0.0718, 0.2529, 0.0006], ["S", 0.0711, 0.2522, 0.1258], ["W", 0.572, 0.9176, 0.0626], ["S", 0.2397, 0.5841, 0.9998], ["S", 0.2385, 0.5861, 0.1257], ["W", 0.5728, 0.4175, 0.0625], ["S", 0.2396, 0.0853, 0.9998], ["S", 0.2379, 0.0837, 0.1244], ["W", 0.739, 0.7516, 0.0621], ["S", 0.405, 0.418, 0.0003], ["S", 0.4057, 0.4164, 0.1261], ["W", 0.9054, 0.0848, 0.0626], ["S", 0.5709, 0.7504, 0.9999], ["S", 0.5732, 0.7518, 0.1258], ["W", 0.7389, 0.2511, 0.062], ["S", 0.4065, 0.9187, 0.9993], ["S", 0.4049, 0.9178, 0.1253], ["W", 0.9059, 0.5847, 0.0611], ["S", 0.5726, 0.2515, 0.9993], ["S", 0.5736, 0.2513, 0.1251], ["W", 0.072, 0.918, 0.0616], ["S", 0.7378, 0.5841, 0.9989], ["S", 0.7415, 0.5857, 0.1243], ["W", 0.0721, 0.4188, 0.0628], ["S", 0.7387, 0.0838, 0.9996], ["S", 0.7387, 0.0847, 0.1254], ["Zr", 0.8567, 0.864, 0.6774], ["O", 0.1141, 0.6039, 0.6924], ["O", 0.1622, 0.4743, 0.4201], ["Zr", 0.1355, 0.9314, 0.4794], ["Zr", 0.251, 0.0396, 0.6233], ["N", 0.9549, 0.3703, 0.2629], ["O", 0.0175, 0.5462, 0.3492], ["O", 0.5703, 0.9438, 0.3733], ["O", 0.2288, 0.2704, 0.589], ["O", 0.6739, 0.4849, 0.8542], ["O", 0.3346, 0.8735, 0.3169], ["Zr", 0.2924, 0.7788, 0.6847], ["O", 0.2341, 0.8515, 0.6098], ["O", 0.0478, 0.9979, 0.6262], ["N", 0.7445, 0.7618, 0.7458], ["Zr", 0.3305, 0.451, 0.3959], ["O", 0.2623, 0.2405, 0.8089], ["O", 0.8584, 0.5177, 0.749], ["O", 0.0761, 0.3573, 0.6502], ["O", 0.4156, 0.6628, 0.3759], ["Zr", 0.6024, 0.406, 0.3684], ["Zr", 0.458, 0.3429, 0.6943], ["O", 0.7166, 0.6254, 0.3479], ["O", 0.2684, 0.3487, 0.4708], ["Zr", 0.0778, 0.6207, 0.4234], ["Zr", 0.657, 0.1539, 0.3985], ["O", 0.6686, 0.3316, 0.4319], ["O", 0.8441, 0.7207, 0.6267], ["O", 0.9572, 0.6323, 0.2357], ["O", 0.6849, 0.0667, 0.7657], ["O", 0.9479, 0.1755, 0.5454], ["Zr", 0.7814, 0.4731, 0.4961], ["O", 0.7207, 0.8785, 0.5627], ["Zr", 0.2404, 0.7187, 0.5475], ["O", 0.0048, 0.998, 0.7394], ["Si", 0.8157, 0.9184, 0.3073], ["O", 0.6207, 0.1098, 0.5818], ["Zr", 0.6712, 0.6473, 0.5859], ["Zr", 0.3038, 0.0051, 0.3648], ["O", 0.4516, 0.5095, 0.5666], ["Si", 0.2265, 0.1384, 0.8647], ["Zr", 0.5048, 0.1002, 0.5154], ["Zr", 0.7865, 0.6239, 0.7879], ["O", 0.8739, 0.6177, 0.4313], ["Zr", 0.0813, 0.278, 0.2772], ["N", 0.8991, 0.8558, 0.2682], ["O", 0.2092, 0.092, 0.4205], ["O", 0.1588, 0.9187, 0.2276], ["O", 0.3855, 0.216, 0.8884], ["O", 0.9433, 0.9169, 0.4656], ["Zr", 0.0712, 0.3547, 0.4852], ["O", 0.1814, 0.9907, 0.8343], ["O", 0.6472, 0.8075, 0.4592], ["Zr", 0.3758, 0.3148, 0.5296], ["N", 0.295, 0.0775, 0.5364], ["N", 0.6678, 0.0647, 0.4711], ["O", 0.7528, 0.283, 0.679], ["Zr", 0.5633, 0.8936, 0.6038], ["O", 0.1566, 0.2852, 0.3531], ["O", 0.9625, 0.1657, 0.4419], ["O", 0.1723, 0.5028, 0.5471], ["O", 0.6566, 0.861, 0.2866], ["O", 0.9184, 0.0891, 0.3136], ["O", 0.1429, 0.0165, 0.3233], ["N", 0.4786, 0.2113, 0.7597], ["Zr", 0.8102, 0.0042, 0.4952], ["O", 0.413, 0.2036, 0.2355], ["Zr", 0.6701, 0.3181, 0.6071], ["O", 0.9773, 0.2967, 0.761], ["O", 0.1093, 0.1322, 0.2374], ["O", 0.7592, 0.4344, 0.3096], ["O", 0.5385, 0.4897, 0.7646], ["O", 0.8525, 0.0536, 0.6727], ["O", 0.5078, 0.9535, 0.6718], ["Zr", 0.204, 0.0574, 0.755], ["O", 0.9528, 0.447, 0.4737], ["Zr", 0.7955, 0.6327, 0.2718], ["O", 0.6086, 0.539, 0.2373], ["O", 0.8365, 0.8903, 0.3721], ["N", 0.3626, 0.7039, 0.6169], ["Zr", 0.7519, 0.7104, 0.4258], ["O", 0.0873, 0.7433, 0.5104], ["Zr", 0.4181, 0.381, 0.2495], ["O", 0.8396, 0.4576, 0.5705], ["Zr", 0.8768, 0.091, 0.7636], ["O", 0.4189, 0.009, 0.4394], ["O", 0.1085, 0.1393, 0.9022], ["O", 0.5041, 0.1813, 0.3553], ["Si", 0.0744, 0.9795, 0.2619], ["O", 0.6297, 0.7631, 0.6513], ["O", 0.2557, 0.1913, 0.6898], ["Zr", 0.2794, 0.4874, 0.6151], ["O", 0.4038, 0.7352, 0.7404], ["O", 0.5399, 0.5034, 0.425], ["Zr", 0.0168, 0.1687, 0.6189], ["O", 0.4665, 0.1841, 0.6479], ["Zr", 0.4862, 0.8454, 0.4476], ["O", 0.8877, 0.0265, 0.8376], ["O", 0.2702, 0.4326, 0.2526], ["O", 0.4265, 0.3878, 0.3321], ["O", 0.8333, 0.2713, 0.3598], ["O", 0.732, 0.6303, 0.5113], ["O", 0.2501, 0.939, 0.7076], ["Zr", 0.5832, 0.1233, 0.7179], ["O", 0.1521, 0.8333, 0.4092], ["Zr", 0.4819, 0.3287, 0.8215], ["N", 0.5701, 0.3128, 0.5315], ["Zr", 0.9534, 0.4222, 0.7112], ["O", 0.449, 0.8763, 0.5326], ["Si", 0.8927, 0.4071, 0.3202], ["O", 0.9297, 0.7561, 0.8354], ["Zr", 0.5311, 0.6665, 0.7233], ["Zr", 0.4668, 0.8029, 0.3181], ["O", 0.3931, 0.4882, 0.681], ["O", 0.2816, 0.7099, 0.4649], ["Zr", 0.0348, 0.0829, 0.3869], ["O", 0.6134, 0.4605, 0.6382], ["H", 0.9892, 0.5639, 0.2369], ["H", 0.1102, 0.8156, 0.2282], ["H", 0.8826, 0.3297, 0.2328], ["H", 0.3502, 0.1061, 0.2263], ["H", 0.7172, 0.5049, 0.8891], ["H", 0.0249, 0.8349, 0.842], ["H", 0.0172, 0.1035, 0.8834], ["H", 0.8774, 0.9337, 0.8409]]}, "definitions": "The barrier for holes is the channel's valence edge less the insulator's, and that for electrons is the insulator's conduction edge less the channel's. By our own rule, the glass's valence edge passes over one filled level for every 20 anions, which in oxides usually puts it 0.2 to 0.7 eV under the highest, and with nitrogen can put it further. Its conduction edge passes over up to as many empty levels that are spread over fewer than ten atoms.", "run_times": ["r²SCAN and HSE06 on the channel in our DFT code, 2 runs (3 to 12 atoms): 22 to 28 s each on 16 vCPUs (AMD EPYC, Intel Xeon).", "melt, quench and vibrations of the glass with PET-MAD, 6 runs (102 atoms): 2,022 to 2,582 s each on 4 vCPUs (AMD EPYC).", "r²SCAN relaxation of the glass in our DFT code, 6 runs (102 atoms): 144 to 319 s each on 16 vCPUs (AMD EPYC, Intel Xeon).", "levels of the glass in our DFT code, once with HSE06 and twice with dielectric-dependent PBE0, 6 runs (102 atoms): 202 to 369 s each on 16 vCPUs (AMD EPYC).", "melt and quench of the film with PET-MAD, 16 runs (125 atoms): 2,022 to 3,255 s each on 4 vCPUs (AMD EPYC).", "relaxation of the sheet on the film with PET-MAD and D3, 16 runs (161 atoms): 455 to 691 s each on 4 vCPUs (AMD EPYC).", "r²SCAN+rVV10 relaxation of the stack in our DFT code, 16 runs (161 atoms): 67 to 342 s each on 16 vCPUs (AMD EPYC, Intel Xeon)."]}